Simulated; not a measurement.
{"formula": "Ca2TiSn2O8", "space_group": "C2/m", "property": "relaxed structure and formation energy", "method": {"name": "r²SCAN", "program": "dft", "known_error": "On oxides and halides in our tests, it missed measured formation enthalpies by 0.07 eV per atom and volumes by 1% on average. Its competing phases and elements may have used any of our builds. Put on one zero, their energies agreed within 0.13 meV per atom in nine of ten, but about one magnetic run in fifty ended in another state."}, "notes": ["A learned potential took the relaxation's first steps, and DFT finished it. No distortion of lower symmetry was looked for, except any that an order of spins or orbitals brings, so the crystal may be unstable against one.", "The values with spin–orbit coupling rest on a further run, with no atom moved. All the others leave it out.", "The hull is built from a list of measured and predicted phases of these elements, in the same method. Most of those were relaxed by a learned potential and then loosely by DFT, which in a few left the potential's cell as it was.", "In our tests the cohesive energies of 22 transition metals missed by 0.4 eV per atom on average, and a compound carries its elements' errors in proportion.", "A label such as O1 counts that element's sites, in the structure's order.", "Our list of phases has no other structure of this formula, so none was compared.", "In a wide-gap oxide of Ti, V, Nb, Ta, Mo or W, the gap in r²SCAN is typically 0 to 15% below the measured edge of absorption, by our tests."], "values": {"formation_energy_eV_per_atom": -2.655, "energy_above_hull_meV_per_atom": 63, "cohesive_energy_eV_per_atom": 5.59, "band_gap_eV": 3.05, "gap_is_direct": false, "least_direct_gap_eV": 3.28, "density_g_per_cm3": 4.74, "volume_Å3_per_atom": 13.29, "magnetic_order": "none", "formation_energy_with_spin_orbit_eV_per_atom": -2.652, "band_gap_with_spin_orbit_eV": 3.05, "least_direct_gap_with_spin_orbit_eV": 3.28, "dimensions_of_bonding": 3, "is_polar": false, "nearest_neighbours_Å": {"Ti–O": 1.97, "Sn–O": 2.04, "Ca–O": 2.3}, "neighbours": {"Ca": "6 O at 2.30 to 2.49 Å [CaO₆ trigonal prism]", "Ti": "6 O (4 at 1.97 and 2 at 2.00 Å) [TiO₆ octahedron, angles 85 to 95°]", "Sn": "6 O (2 at 2.04, 2 at 2.06 and 2 at 2.15 Å) [SnO₆ octahedron, angles 79 to 99°]", "O1": "1 Ti at 2.00 Å, 2 Sn at 2.15 Å and 1 Ca at 2.49 Å", "O2": "2 Sn at 2.04 Å (96° apart) and 1 Ca at 2.30 Å", "O3": "1 Ti at 1.97 Å, 1 Sn at 2.06 Å (Ti–O–Sn 99°) and 2 Ca at 2.33 and 2.45 Å"}, "shortest_distances_of_other_pairs_Å": {"Sn–Sn": 3.04, "Ti–Sn": 3.06, "Ca–Ti": 3.46, "Ca–Sn": 3.46, "Ca–Ca": 3.67}, "lowest_mixture_of_other_formulas": [{"formula": "CaSnO3", "space_group": "Pnma", "share_of_atoms": 0.385, "formation_energy_eV_per_atom": -2.5, "structure_is_from": "the Materials Project"}, {"formula": "CaTiO3", "space_group": "Pnma", "share_of_atoms": 0.385, "formation_energy_eV_per_atom": -3.447, "structure_is_from": "the Materials Project"}, {"formula": "SnO2", "space_group": "P4_2/mnm", "share_of_atoms": 0.231, "formation_energy_eV_per_atom": -1.869, "structure_is_from": "the Materials Project"}], "energy_above_that_mixture_meV_per_atom": 63}, "structure": {"cell": {"a": 11.23, "b": 6.349, "c": 5.152, "beta": 109.79}, "sites": [["Ca", "4i", 0.2783, 0, 0.8528], ["Ti", "2a", 0, 0, 0], ["Sn", "4h", 0, 0.2609, 0.5], ["O", "4i", 0.1, 0, 0.4041], ["O", "4i", 0.3892, 0, 0.5514], ["O", "8j", 0.1064, 0.2138, 0.9076]], "relaxed_in": "r²SCAN", "before_relaxation": {"source": "a calculated one from the Open Quantum Materials Database", "space_group": "C2/m", "cell": {"a": 11.184, "b": 6.357, "c": 5.179, "beta": 109.9}, "sites": [["Ca", "4i", 0.2784, 0, 0.8531], ["Ti", "2a", 0, 0, 0], ["Sn", "4h", 0, 0.2609, 0.5], ["O", "4i", 0.1027, 0, 0.4053], ["O", "4i", 0.3864, 0, 0.5497], ["O", "8j", 0.1081, 0.2146, 0.9103]]}}, "notes_on_the_results": {"notes": ["Through its 6 O, Ca shares edges with 2 Ca, 1 Ti and 2 Sn, and corners with 3 Ti and 4 Sn. Through its 6 O, Ti shares edges with 2 Ca and 4 Sn, and corners with 6 Ca. Through its 6 O, Sn shares edges with 2 Ca, 2 Ti and 2 Sn, and corners with 4 Ca.", "The formation energy is relative to fcc Ca, ω-Ti (lower in r²SCAN than its usual form), grey Sn and O₂ molecules.", "No moments survive from a start with parallel spins.", "The band gap is indirect, from a point near k = (1, 0.15, 0) to Γ. The least direct gap lies at a point near k = (1, 0.07, 0). Here k is in the reciprocal axes of the conventional cell."]}, "run_times": {"relaxation_and_ground_state": ["The learned potential PET-MAD, first guess at the structure, which DFT may not use (13 atoms): 10 s on 4 vCPUs (AMD EPYC).", "r²SCAN single point, 3 runs (13 atoms): from 6 s (36 k-points) to 17 s (216 k-points) on 4 vCPUs (AMD EPYC), summing to 34 s.", "r²SCAN relaxation (13 atoms, 60 k-points, 5 steps): 19 s on 4 vCPUs (AMD EPYC).", "r²SCAN single point with band energies (13 atoms, 60 k-points, bands at 111 k-points): 12 s on 16 vCPUs (AMD EPYC).", "r²SCAN single point with band energies, 2 runs (13 atoms, 60 k-points): 8 s (bands at 15 k-points) and 18 s (bands at 42 k-points) on 4 vCPUs (AMD EPYC).", "r²SCAN+SOC single point with band energies (13 atoms, 36 k-points, bands at 12 k-points): 10 s on 16 vCPUs (AMD EPYC).", "Together these used 12 vCPU-minutes."]}}